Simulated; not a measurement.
{"formula": "BaTe3", "space_group": "P-42_1m", "property": "shifts of the vibrations at Γ with pressure", "method": {"name": "harmonic modes at Γ, from force constants by displacements in r²SCAN+rVV10, in cells with 2% less and more volume, with the shape and atoms relaxed", "program": "The DFT code, with our own scripts for the modes and their slopes", "known_error": "In our tests on 14 insulators without moments, half of 62 measured slopes, all under 10 cm⁻¹ per GPa, were met within 0.4, and nine in ten within 1.1."}, "notes": ["A Grüneisen parameter is −d ln ν/d ln V, and a slope is that times the frequency over the bulk modulus, both at zero pressure and 0 K.", "Under 50 cm⁻¹ neither a Grüneisen parameter nor a slope counts as a value, since a small error in the forces can change them much.", "In our tests, two codes' Grüneisen parameters differed by up to 0.15 for lines above 170 cm⁻¹, and mostly by up to 0.4 for those from 90 to 150, and none under 90 was compared. For a line near 90 cm⁻¹ that pressure softens fast, they were −5.9 and −4.4.", "Polar modes are taken at their transverse frequencies.", "The values leave out spin–orbit coupling.", "The remaining notes are on the crystal's structure and ground state.", "Without spin–orbit coupling, a narrow gap in r²SCAN+rVV10 of a compound of Sb, Te, Hg or Tl can be too wide as well as too narrow."], "structure": {"cell": {"a": 7.967, "c": 4.415}, "sites": [["Ba", "2a", 0, 0, 0], ["Te", "2c", 0, 0.5, 0.1175], ["Te", "4e", 0.2001, 0.7001, 0.4961]], "relaxed_in": "r²SCAN+rVV10", "starting_structure": "a calculated one from the Materials Project"}, "values": {"highest_mode_slope_cm-1_per_GPa": -0.2, "highest_mode_gruneisen_parameter": 0.0, "least_gruneisen_parameter_of_modes_from_50_cm-1": -0.5, "modes": [{"frequency_cm-1": 43, "symmetry": "A1", "allowed_in": "Raman", "gruneisen_parameter": null, "slope_cm-1_per_GPa": null, "kinetic_energy_and_motion": "Te 100%; shifts Te₃ groups"}, {"frequency_cm-1": 48, "symmetry": "E", "allowed_in": "Raman and infrared", "gruneisen_parameter": null, "slope_cm-1_per_GPa": null, "kinetic_energy_and_motion": "Te 61%, Ba 39%; shifts Te₃ groups"}, {"frequency_cm-1": 62, "symmetry": "E", "allowed_in": "Raman and infrared", "gruneisen_parameter": 2.0, "slope_cm-1_per_GPa": 4.2, "kinetic_energy_and_motion": "Ba 63%, Te 37%"}, {"frequency_cm-1": 64, "symmetry": "A1", "allowed_in": "Raman", "gruneisen_parameter": 0.6, "slope_cm-1_per_GPa": 1.3, "kinetic_energy_and_motion": "Te 100%; bends Te₃ groups"}, {"frequency_cm-1": 66, "symmetry": "B1", "allowed_in": "Raman", "gruneisen_parameter": 2.5, "slope_cm-1_per_GPa": 5.6, "kinetic_energy_and_motion": "Ba 97%"}, {"frequency_cm-1": 67, "symmetry": "B2", "allowed_in": "Raman and infrared", "gruneisen_parameter": 0.7, "slope_cm-1_per_GPa": 1.6, "kinetic_energy_and_motion": "Te 70%, Ba 30%"}, {"frequency_cm-1": 77, "symmetry": "E", "allowed_in": "Raman and infrared", "gruneisen_parameter": 2.7, "slope_cm-1_per_GPa": 7.0, "kinetic_energy_and_motion": "Te 56%, Ba 44%"}, {"frequency_cm-1": 80, "symmetry": "B1", "allowed_in": "Raman", "gruneisen_parameter": 1.9, "slope_cm-1_per_GPa": 5.1, "kinetic_energy_and_motion": "Te 97%; turns Te₃ groups"}, {"frequency_cm-1": 84, "symmetry": "B2", "allowed_in": "Raman and infrared", "gruneisen_parameter": 1.9, "slope_cm-1_per_GPa": 5.3, "kinetic_energy_and_motion": "Te 57%, Ba 43%"}, {"frequency_cm-1": 84, "symmetry": "E", "allowed_in": "Raman and infrared", "gruneisen_parameter": 2.4, "slope_cm-1_per_GPa": 6.8, "kinetic_energy_and_motion": "Te 96%; turns Te₃ groups"}, {"frequency_cm-1": 97, "symmetry": "A2", "allowed_in": "neither Raman nor infrared", "gruneisen_parameter": 1.5, "slope_cm-1_per_GPa": 4.9, "kinetic_energy_and_motion": "Te 100%; turns Te₃ groups"}, {"frequency_cm-1": 102, "symmetry": "E", "allowed_in": "Raman and infrared", "gruneisen_parameter": 2.1, "slope_cm-1_per_GPa": 7.2, "kinetic_energy_and_motion": "Te 78%, Ba 22%"}, {"frequency_cm-1": 144, "symmetry": "A1", "allowed_in": "Raman", "gruneisen_parameter": -0.5, "slope_cm-1_per_GPa": -2.6, "kinetic_energy_and_motion": "Te 100%; stretches Te–Te symmetrically"}, {"frequency_cm-1": 150, "symmetry": "B2", "allowed_in": "Raman and infrared", "gruneisen_parameter": -0.2, "slope_cm-1_per_GPa": -1.0, "kinetic_energy_and_motion": "Te 99%; stretches Te–Te symmetrically"}, {"frequency_cm-1": 166, "symmetry": "E", "allowed_in": "Raman and infrared", "gruneisen_parameter": 0.0, "slope_cm-1_per_GPa": -0.2, "kinetic_energy_and_motion": "Te 99%; stretches Te–Te antisymmetrically"}], "bulk_modulus_GPa": 29, "percent_change_of_axes_for_1_percent_of_volume": {"a": 0.3, "c": 0.4}}, "ground_state": {"method": "r²SCAN+rVV10", "program": "dft", "energy_above_hull_meV_per_atom": 0, "magnetic_order": "none"}, "notes_on_the_results": {"notes": ["A separate calculation of its harmonic spectrum, by frozen waves, found no imaginary mode at its own wavevectors."]}, "run_times": {"this_property": ["r²SCAN+rVV10 relaxation in a fixed cell, 5 runs (8 atoms, 160 k-points): from 6 s (1 step) to 13 s (5 steps) on 16 vCPUs (AMD EPYC), summing to 49 s.", "r²SCAN+rVV10 finite-difference Γ-point phonons with their ground state (8 atoms, 80 k-points): 48 s on 16 vCPUs (AMD EPYC).", "r²SCAN+rVV10 finite-difference Γ-point phonons with their ground state, 3 runs (8 atoms, 350 k-points): 84 s to 2.7 min each on 16 vCPUs, summing to 5.7 min.", "Together these used 1.9 vCPU-hours."]}}